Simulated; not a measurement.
{"formula": "Y3PdGa3Ge2", "space_group": "P-62m", "property": "plasma frequency and Fermi velocity", "method": {"name": "r²SCAN", "program": "The DFT code and BoltzTraP2 26.3.1", "known_error": "In our tests on 28 metals, its plasma frequencies missed the measured ones by 13% in the median and were mostly too high, most of all in the magnets Fe and FeSn, at 1.7 and 2.6 times the measured."}, "notes": ["BoltzTraP2 interpolated the bands from 252 irreducible k-points. The sums over the Fermi surface are at 300 K, without spin–orbit coupling. The plasma frequency is Drude's, unscreened. All electrons are taken to have one mean free path λ, which isn't calculated. Correlations that make electrons heavier are left out."], "structure": {"cell": {"a": 6.988, "c": 4.226}, "sites": [["Y", "3f", 0.4119, 0, 0], ["Pd", "1a", 0, 0, 0], ["Ga", "3g", 0.7656, 0, 0.5], ["Ge", "2d", "1/3", "2/3", 0.5]], "relaxed_in": "r²SCAN", "starting_structure": "a calculated one from the Alexandria database"}, "values": {"plasma_frequency_eV": 3.36, "rms_fermi_velocity_1e5_m_per_s": 4.74, "resistivity_times_mean_free_path_1e-16_ohm_m2": 22.0, "lowest_plasma_frequency_eV": 3.35, "highest_plasma_frequency_eV": 3.36, "resistivity_times_mean_free_path_along_best_axis_1e-16_ohm_m2": 20.1, "resistivity_times_mean_free_path_along_worst_axis_1e-16_ohm_m2": 23.1}, "ground_state": {"method": "r²SCAN", "program": "dft", "energy_above_hull_meV_per_atom": 18, "magnetic_order": "none"}, "notes_on_the_results": {"notes": ["The plasma frequency is 3.36 eV in the ab plane and 3.35 along c, with a root mean square of 3.36. On their own k-mesh, these sums have 0.38 states per eV and atom at the Fermi level.", "The resistivity times λ is 23.1 × 10⁻¹⁶ Ω m² in the ab plane and 20.1 along c, with a harmonic mean of 22.0."]}, "run_times": {"this_property": ["r²SCAN single point with band energies (9 atoms, 324 k-points, bands at 48 k-points): 25 s on 4 vCPUs (AMD EPYC).", "r²SCAN single point with band energies, 4 runs (9 atoms, 324 k-points): from 13 s (bands at 126 k-points) to 18 s (bands at 320 k-points) on 16 vCPUs (AMD EPYC), summing to 60 s.", "BoltzTraP2, band interpolation and Boltzmann transport, 3 runs (9 atoms, 5 bands): from 3 s (48 irreducible k-points) to 4 s (252 irreducible k-points) on 4 vCPUs (AMD EPYC), summing to 10 s.", "Together these used 18 vCPU-minutes."]}}